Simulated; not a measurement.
{"title": "Si₂Cl₆(g) + H* → SiCl₃* + SiHCl₃(g), at a surface Si atom on H-covered Si(001)-2×1", "sort": "exchange with a surface group", "process": "epitaxy on Si from the vapour, or its doping, pretreatment or contamination", "equation": "Si₂Cl₆(g) + H* → SiCl₃* + SiHCl₃(g)", "surface": "H-covered Si(001)-2×1: rows of dimers, eight to a cell. Each dangling bond bears H. The site is a surface Si atom. In the equation, * marks a group on the surface.", "molecules": ["hexachlorodisilane"], "series": [{"series": "exchange with a surface group, as the reaction changes (crystal: Si; face: (001)-2×1; cover of the other sites: H; at a surface Si atom)", "what_changes": "the reaction", "here": "Si₂Cl₆(g) + H* → SiCl₃* + SiHCl₃(g)"}, {"series": "exchange with a surface group, as the crystal changes (reaction: Si₂Cl₆(g) + H* → SiCl₃* + SiHCl₃(g); face: (001)-2×1; cover of the other sites: H)", "what_changes": "the crystal", "here": "Si, at a surface Si atom"}, {"series": "exchange with a surface group, as the face changes (reaction: Si₂Cl₆(g) + H* → SiCl₃* + SiHCl₃(g); crystal: Si; cover of the other sites: H; at a surface Si atom)", "what_changes": "the face", "here": "(001)-2×1"}, {"series": "exchange with a surface group, as the site's atoms change (reaction: Si₂Cl₆(g) + H* → SiCl₃* + SiHCl₃(g); crystal: Si; face: (001)-2×1; cover of the other sites: H)", "what_changes": "the site's atoms", "here": "at a surface Si atom"}], "method": {"slab": "The slab has 7 atomic layers, and was built at the bulk's r²SCAN+rVV10 lattice constants. Its lowest two layers are held, as is the underside's ending of H. The top's reconstruction and cover were chosen, and weren't tested against others. For this record DFT relaxed all but the 64 held atoms of the slab's 160 (Si₁₁₂H₄₈), in a periodic cell of 15.37 by 15.37 Å at 90° (2.36 nm²) that is 27.5 Å high. Any DFT that went into making the slab beforehand, as for its lattice constants, was done in our DFT code, another plane-wave PAW code.", "dft": "Plane-wave PAW DFT in VASP 6.6.1, with a cutoff of 500 eV, the single k-point (0.25, 0.25), Gaussian smearing of 0.02 eV and a dipole correction. Each gas is one molecule in a box, at the same cutoff. The PAW datasets are VASP's Cl_h, H_GW and Si, whose projectors are applied in real space on slabs. Structures were converged on r²SCAN+rVV10's own forces, to 0.03 eV/Å unless a doubt says otherwise, by our optimiser, in which a learned potential only chooses the next point, or for some of this step's minima by a preconditioned L-BFGS on DFT's forces alone. Each energy is then a single point from a fresh start, with its total moment held at a whole number. Where a closed shell on a slab had orbitals that polarise easily, or a narrow gap, a start with opposed moments was tried too, and a triplet if that won, if the gap was narrow or, in r²SCAN+rVV10, if one atom had filled and empty levels close together. A molecule with a small gap was tried at other total moments. Other methods began from r²SCAN+rVV10's moments, and on a slab kept an open shell's total. The lowest state is given, and that search can miss a lower one. The values in HSE06-D3(BJ), rev-vdW-DF2 and RPBE are such single points on r²SCAN+rVV10's structures, and not those methods' own minima or saddles. RPBE has no dispersion term, so can put a state that dispersion binds, as it does a large adsorbed molecule, far too high. Short launches in RPBE start each run, seed its spins, and print the charges of r²SCAN+rVV10's orbitals, which they then hold still. Their energies and forces, of which VASP can warn, aren't used.", "search": "Paths were searched with the potential PET-MAD (PET-MAD-S 1.6, learned from r²SCAN without spin), with D3(BJ) added. From 1 choice of reacting atoms it relaxed 100 poses with the bonds half made, tried to climb from 6 of them to saddles, and drove the bonds from 10 other starts, and found 11 paths, repeats included. 3 of the lowest paths were then tried in DFT. A path, or another reaction altogether, may exist.", "zero_point_terms": "They are harmonic, from the vibrations of 14 atoms at and around the reacting bonds, with all the others held. Each is for r²SCAN+rVV10's own states, and needn't suit a method whose value is between others. DFT's are from central differences of 0.03 Å, which soften the turning of an X–H, so that a free H₂'s or HF's reads up to about 200i cm⁻¹. "}, "known_errors": ["This sort of step hasn't been checked against measurements. Where 17 of our saddles' energies from the gas were set against experiments, mostly for small molecules on silicon and metals, r²SCAN+rVV10 was off by 0.38 eV on average (70% of their mean size), and too low in 16. On the same structures the error was 0.30 eV (55%) in rev-vdW-DF2, 0.28 eV (51%) in RPBE. These checks, and any counts of repeated searches, are from calculations in our DFT code, another code. On our DFT code's structures for 81 cases, VASP's barriers and energies differed from that code's by a mean 0.016 eV in r²SCAN+rVV10 (1.4% of their mean size), by 0.009 eV or less in HSE06-D3(BJ) and RPBE (under 1%), and by 0.031 eV in rev-vdW-DF2 (3%). In the 38 quickest of 64 cases that were repeated whole, r²SCAN+rVV10's values differed by a median 0.013 eV (1%). But three of those searches ended with another path or site, and had values up to fourfold, or 1.5 eV, apart.", "In 94 random steps of this kind, a second search with two to four times the tries found a path more than 0.1 eV lower, or one with no barrier, in 6, where barriers averaged 1.0 eV. Six slower ones hadn't ended, and neither search can find a mechanism that wasn't among its routes.", "In our DFT code, a finer k-mesh moved barriers and reaction energies by under 0.01 eV on average (under 1%), and by 0.17 eV at most.", "Energies are electronic ones, extrapolated to no smearing, with no zero-point, thermal or entropy terms and no spin–orbit coupling. They hold for this slab and coverage, and the slab's size wasn't varied for this case."], "reacting_bonds": {"where_the_product's_search_began": "the two bonds swap partners", "bonds_to_form": ["Si161–Si11", "Si162–H159"], "bonds_to_break": ["Si161–Si162", "Si11–H159"]}, "outcome": "No path for this step was found, so the barrier is unknown. One search ended thus: “The search hadn't ended after 132 DFT calculations.” The product is the lowest that a separate search with the potential found, relaxed by DFT.", "values": [{"quantity": "barrier", "definition": "No path was found.", "eV": null}, {"quantity": "adsorption energy", "definition": "The energy of the adsorbed complex less that of the reactants apart. It's negative where the gas binds, before it reacts. Only places near the reacting sites were searched.", "eV": {"r²SCAN+rVV10": -0.48, "HSE06-D3(BJ)": -0.69, "rev-vdW-DF2": -0.51, "RPBE": 0.55}, "agreement": "The slab's 3 methods with dispersion agree on the sign, and span 0.21 eV, or 44% of r²SCAN+rVV10's value. RPBE, without dispersion, has the opposite sign to r²SCAN+rVV10.", "zero_point_term_to_add_eV": {"r²SCAN+rVV10": 0.02}}, {"quantity": "reaction energy", "definition": "The energy of the products apart less that of the reactants apart. It's negative where the step releases energy.", "eV": {"r²SCAN+rVV10": -0.5, "HSE06-D3(BJ)": -0.67, "rev-vdW-DF2": -0.52, "RPBE": -0.05}, "agreement": "The slab's 3 methods with dispersion agree on the sign, and span 0.17 eV, or 34% of r²SCAN+rVV10's value. RPBE, without dispersion, has the same sign as r²SCAN+rVV10.", "zero_point_term_to_add_eV": {"r²SCAN+rVV10": 0.02}}], "notes": ["HSE06-D3(BJ)'s exact exchange is on VASP's coarser grid (PRECFOCK = Fast). "], "states": {"about": "All of these are r²SCAN+rVV10's, unless a key names another method. An atom's number is its place in the cell, and a bonded neighbour is any atom within about 1.3 times the sum of the covalent radii, which at a saddle can be a mere contact. Energies count from the surface before the step, with any arriving gas far away. Stiff vibrations are the harmonic ones above 1300 cm⁻¹, of the atoms around the reacting bonds alone. A slab's gap and edges are those of the whole thin slab at its k-points, surface states and underside included, so they aren't the material's own. Those points omit Γ, so they can overstate even the slab's gap, and serve only to compare states. Where a molecule has no bound empty level, its LUMO is a state of its box. The dipole is the whole cell's, and is positive where its positive end is on top. Bader's charges are left out where their basins were doubtful, and on a slab with covalent bonds between like atoms, where their signs can mislead. Hirshfeld's are on another scale, and are usually several times smaller. ", "in_order": [{"state": "the surface before the step", "is": "a minimum", "lengths_Å": {"Si11–H159": 1.49}, "stiff_vibrations_per_cm": [2153, 2158], "bonded_neighbours_Å": {"Si11": "H159 1.49, Si23 2.36, Si27 2.36, Si12 2.41", "H159": "Si11 1.49"}, "hirshfeld_charges_e": {"Si11": 0.07, "H159": -0.07}, "gap_eV": {"r²SCAN+rVV10": 1.98, "HSE06-D3(BJ)": 2.41}, "band_edges_from_the_vacuum_eV": {"r²SCAN+rVV10": {"highest_filled": -5.38, "lowest_empty": -3.4}, "HSE06-D3(BJ)": {"highest_filled": -5.63, "lowest_empty": -3.22}}, "dipole_e_Å": 0.21}, {"state": "the arriving gas", "is": "a molecule of Si₂Cl₆", "lengths_Å": {"Si161–Si162": 2.33}, "bonded_neighbours_Å": {"Si161": "Cl167 2.03, Cl166 2.03, Cl168 2.03, Si162 2.33", "Si162": "Cl163 2.03, Cl164 2.03, Cl165 2.03, Si161 2.33"}, "hirshfeld_charges_e": {"Si161": 0.26, "Si162": 0.26}, "homo_lumo_gap_eV": {"r²SCAN+rVV10": 6.09, "HSE06-D3(BJ)": 6.82}}, {"state": "the adsorbed complex", "is": "a minimum off the path, the lowest that was found with the gas whole, which may lie at another site", "energy_eV": -0.48, "lengths_Å": {"Si161–Si162": 2.36, "Si162–H159": 2.78, "Si161–H159": 2.84}, "stiff_vibrations_per_cm": [2171, 2177], "bonded_neighbours_Å": {"H159": "Si11 1.49", "Si161": "Cl166 2.03, Cl167 2.04, Cl168 2.04, Si162 2.36", "Si162": "Cl165 2.03, Cl164 2.04, Cl163 2.04, Si161 2.36"}, "hirshfeld_charges_e": {"H159": -0.1, "Si161": 0.27, "Si162": 0.27}, "gap_eV": {"r²SCAN+rVV10": 1.97, "HSE06-D3(BJ)": 2.4}, "dipole_e_Å": 0.19}, {"state": "the surface after the step", "is": "a minimum", "lengths_Å": {"Si161–Si11": 2.33}, "stiff_vibrations_per_cm": [2170], "bonded_neighbours_Å": {"Si11": "Si161 2.33, Si23 2.36, Si27 2.36, Si12 2.41", "Si161": "Cl166 2.05, Cl168 2.05, Cl167 2.05, Si11 2.33"}, "hirshfeld_charges_e": {"Si11": -0.01, "Si161": 0.26}, "gap_eV": {"r²SCAN+rVV10": 1.97, "HSE06-D3(BJ)": 2.4}, "band_edges_from_the_vacuum_eV": {"r²SCAN+rVV10": {"highest_filled": -5.55, "lowest_empty": -3.58}, "HSE06-D3(BJ)": {"highest_filled": -5.8, "lowest_empty": -3.4}}, "dipole_e_Å": -0.01}, {"state": "the leaving gas", "is": "a molecule of SiHCl₃", "lengths_Å": {"Si162–H159": 1.47}, "stiff_vibrations_per_cm": [2301], "bonded_neighbours_Å": {"H159": "Si162 1.47", "Si162": "H159 1.47, Cl165 2.03, Cl164 2.03, Cl163 2.03"}, "hirshfeld_charges_e": {"H159": -0.06, "Si162": 0.35}, "homo_lumo_gap_eV": {"r²SCAN+rVV10": 7.49, "HSE06-D3(BJ)": 8.24}}]}, "structures": {"about": "Positions in Å of the reacting groups and the atoms that hold them, with the vacuum along +z. The slab is periodic in its plane, so two bonded atoms may be printed a cell apart. The minima and saddles are r²SCAN+rVV10's.", "the surface before the step": "Si11 8.40 7.69 14.98; Si12 10.81 7.69 14.98; Si23 7.80 5.77 13.76; Si27 7.80 9.61 13.76; H159 7.87 7.69 16.37", "the surface after the step": "Si11 8.45 7.67 14.95; Si12 10.85 7.69 14.96; Si23 7.81 5.74 13.75; Si27 7.78 9.62 13.79; Si161 7.75 7.35 17.14; Cl166 7.52 9.09 18.21; Cl167 5.97 6.34 17.21; Cl168 9.12 6.19 18.13"}, "run_times": ["relaxations with the learned potential PET-MAD and D3(BJ) (160 atoms): 34 s on 8 vCPUs (AMD EPYC).", "search for the step's paths with the learned potential PET-MAD and D3(BJ) (168 atoms): 1,932 s on 16 vCPUs (Intel Xeon).", "r²SCAN+rVV10 relaxation in VASP, with the learned potential PET-MAD choosing the steps, 5 runs (160 to 168 atoms): 791 to 2,469 s each on 32 vCPUs (AMD EPYC, Intel Xeon).", "r²SCAN+rVV10 single point in VASP, after a rough start in RPBE, 6 runs (160 to 168 atoms): 425 to 548 s each on 32 vCPUs (AMD EPYC, Intel Xeon).", "r²SCAN+rVV10 relaxation of a molecule in VASP, with the learned potential PET-MAD choosing the steps, 2 runs (5 to 8 atoms): 125 to 503 s each on 8 vCPUs (AMD EPYC, Intel Xeon).", "r²SCAN+rVV10 single point of a molecule in VASP, after a rough start in RPBE, 2 runs (5 to 8 atoms): 114 to 151 s each on 8 vCPUs (AMD EPYC).", "r²SCAN+rVV10 search for saddles and their ends in VASP, with the learned potential PET-MAD choosing the steps (168 atoms): 86,832 s on 32 vCPUs (Intel Xeon).", "search for the lowest product with the learned potential PET-MAD and D3(BJ) (168 atoms): 153 s on 16 vCPUs (Intel Xeon).", "rev-vdW-DF2 single point of a molecule in VASP, after a rough start in RPBE, 2 runs (5 to 8 atoms): 50 to 61 s each on 8 vCPUs (AMD EPYC).", "RPBE single point of a molecule in VASP, after a rough start in RPBE, 2 runs (5 to 8 atoms): 28 to 37 s each on 8 vCPUs (AMD EPYC, Intel Xeon).", "HSE06-D3(BJ) single point of a molecule in VASP, after a rough start in RPBE, 2 runs (5 to 8 atoms): 34 to 37 s each on 8 vCPUs (AMD EPYC).", "rev-vdW-DF2 single point in VASP, after a rough start in RPBE, 3 runs (160 to 168 atoms): 447 to 652 s each on 16 vCPUs (AMD EPYC, Intel Xeon).", "RPBE single point in VASP, after a rough start in RPBE, 3 runs (160 to 168 atoms): 352 to 443 s each on 16 vCPUs (AMD EPYC, Intel Xeon).", "HSE06-D3(BJ) single point in VASP, after a rough start in RPBE, 3 runs (160 to 168 atoms): 1,618 to 3,132 s each on 32 vCPUs (AMD EPYC, Intel Xeon).", "r²SCAN+rVV10 force constants by finite differences in VASP, 3 runs (160 to 168 atoms): 6,934 to 18,368 s each on 32 vCPUs (AMD EPYC).", "r²SCAN+rVV10 force constants by finite differences in VASP, 2 runs (5 to 8 atoms): 659 to 1,867 s each on 8 vCPUs (AMD EPYC).", "r²SCAN+rVV10 relaxation in VASP, by a preconditioned L-BFGS (163 atoms): 1,410 s on 32 vCPUs (AMD EPYC)."]}